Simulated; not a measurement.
{"formula": "Ba2Fe2OS2F2", "space_group": "I4/mmm", "property": "effective masses", "method": {"name": "r²SCAN without spin–orbit coupling or phonons, as the bare bands' conductivity masses, averaged over each edge's carriers at 300 K", "program": "The DFT code and BoltzTraP2 26.3.1", "known_error": "We have no test on magnets or on bands as narrow as its electrons' and holes', whose masses depend strongly on the functional, and whose real carriers often hop as small polarons."}, "notes": ["A carrier's mass is the harmonic mean over directions.", "The distance to the next band is the least at one k-point, among the states within 0.1 eV of the edge.", "The moments are held in their order, which a real crystal may have lost at 300 K. Another order, even of nearly the same energy, can halve or double a heavy mass.", "Values are capped at 50 mₑ. A heavier mass is only rough, and the interpolation's noise can make it far too light.", "The magnetic cell is 4 times as large as the crystal's primitive cell. That folds the bands, so the next band can be the same one, brought from another wavevector.", "The remaining notes are on the crystal's structure and ground state.", "r²SCAN can choose the wrong magnetic order, or give one to a crystal that really has none.", "r²SCAN puts the magnetic metals Cr, Fe and Co too low in energy beside many of their compounds, so this crystal's energy above the hull may be too high."], "caution": "Some of these results are doubtful; see the notes after them.", "values": {"electron_mass_mₑ": "over 50", "electron_masses_by_direction_mₑ": {"in the ab plane": "over 50", "along c": "over 50"}, "electron_density_of_states_mass_mₑ": 16, "effective_density_of_conduction_states_at_300_K_per_cm3": 1.6e+21, "distance_to_the_next_conduction_band_of_its_spin_eV": 0.57, "hole_mass_mₑ": 5.9, "hole_masses_by_direction_mₑ": {"in the ab plane": 3.9, "along c": "over 50"}, "hole_density_of_states_mass_mₑ": 6.9, "effective_density_of_valence_states_at_300_K_per_cm3": 4.5e+20, "distance_to_the_next_valence_band_of_its_spin_eV": 0.12}, "structure": {"cell": {"a": 4.106, "c": 19.222}, "sites": [["Ba", "4e", 0, 0, 0.1659], ["Fe", "4c", 0, 0.5, 0], ["O", "2a", 0, 0, 0], ["S", "4e", 0, 0, 0.4147], ["F", "4d", 0, 0.5, 0.25]], "relaxed_in": "r²SCAN", "starting_structure": "a measured one from the Crystallography Open Database"}, "ground_state": {"method": "r²SCAN", "program": "dft", "energy_above_hull_meV_per_atom": 39, "magnetic_order": "antiferromagnetic"}, "notes_on_the_results": {"notes": ["Electrons: 87 mₑ in the ab plane and 2100 along c, with a harmonic mean of 130. Their density-of-states mass, with all bands and valleys, is 16.0 mₑ. At the edge's own wavevector, the next band of its spin lies 0.58 eV higher. Among the states within 0.1 eV of the edge, that vertical distance falls to about 0.57 eV.", "Holes: 3.91 mₑ in the ab plane and 8500 along c, with a harmonic mean of 5.87. Their density-of-states mass, with all bands and valleys, is 6.86 mₑ. At the edge's own wavevector, the next band of its spin lies 0.17 eV lower. Among the states within 0.1 eV of the edge, that vertical distance falls to about 0.12 eV.", "The gap of these bands, 0.73 eV, is well under HSE06's, 3.18, but HSE06 can overstate the gaps of such compounds, so either may be the nearer.", "The remaining notes are on the crystal's structure and ground state.", "Without a U, the gap in r²SCAN of a compound with moments on an open d shell can be several times too narrow."]}, "run_times": {"this_property": ["r²SCAN single point with band energies, 5 runs (36 atoms, 98 k-points, spin-polarised): from 61 s (bands at 33 k-points) to 3.8 min (bands at 214 k-points) on 16 vCPUs, summing to 13 min.", "BoltzTraP2, band interpolation and Boltzmann transport (36 atoms, 10 bands, 227 irreducible k-points): 5 s on 4 vCPUs (AMD EPYC).", "Together these used 3.4 vCPU-hours."]}}